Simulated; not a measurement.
{"material": "I-43d Cu₁₅Si₄(110) on P6₃/mcm Hf₅Al₃N(10-10)", "family": "joints between two conductors", "design": {"substrate": "Hf5Al3N", "film": "Cu15Si4", "fit": 1}, "method": "One abrupt interface between two stoichiometric slabs in vacuum, at 0 K, with the film strained to the substrate. Indices are on the axes of each space group's standard setting. Each crystal was relaxed beforehand in r²SCAN+rVV10 in VASP. The learned potential PET-MAD ranked its faces and endings, and with D3 chose the arrangement, and but for magnetic metals and some other magnets set the film's thinning and inner displacements and each slab's far face, which DFT holds as they are. r²SCAN+rVV10 in our DFT code (PAW, 480 eV, dipole correction) relaxed up to 6 Å on each side of the interface, and the same atoms of each slab alone, for up to three pairs of endings. The values are those of the pair with the highest work of separation less the cost of its two cuts, which is the potential's less what the bare slabs gain in DFT.", "check_against_measurements": {"summary": "The works were compared with published values for 30 pairs. The 6 pairs of solid elements, whose values rest on estimated surface energies, were 0.27 J/m² off (root mean square), but the 24 of a metal on a carbide, nitride or boride, mostly measured as liquid drops and then raised by 28% (the median by which the solid metals' calculated surface energies exceed their liquids' measured surface tensions), were 1.3 J/m² too high on average, and their differences hardly beat predicting none (1.15 against 1.26 J/m²). The work functions of 41 faces, nearly all of elements, were 0.31 eV off, and 0.11 eV too low on average. Works between other compounds, and the distance, are unchecked. About a fifth of the library was added after this comparison: most of its magnets, ordered alloys and semimetals, every crystal of over 24 atoms, and those with Pr, Nd or a noble gas.", "properties": {"work of separation": {"bar": "missed, with an error in a change of 1.18 J/m², against a bar of 0.45 and 1.44 for predicting no change", "least_change_taken_as_resolved": "1.45 J/m²"}, "contact potential": {"bar": "missed, with an error in a change of 0.41 eV, against a bar of 0.30 and 0.82 for predicting no change", "least_change_taken_as_resolved": "0.45 eV"}}}, "warnings": ["Only those faces of Cu₁₅Si₄ that have small cells were tried, so it may have one of lower energy.", "Nothing tests how far the two crystals would react in time, or whether this interface could be grown. Other faces, endings or oxygen contents can give very different values."], "caution": "Some of these results are doubtful; see the notes after them.", "substrate": {"formula": "Hf5Al3N", "space_group": "P6_3/mcm", "lattice_lengths_A": [8.031, 8.031, 5.629], "face": "(10-10)", "cells_in_the_ending": 1, "outer_planes_before_relaxing": "Al₂, Hf₂ at 0.5 Å, Hf₂ at 1.2 Å, Hf₂Al₂N₂ at 2.8 Å", "on_the_relaxed_bare_face": "each element's outermost atom lies at a depth of 0.0 Å for Al, 0.6 Å for Hf and 2.9 Å for N", "bare_work_function_eV": 4.71}, "film": {"formula": "Cu15Si4", "space_group": "I-43d", "lattice_lengths_A": [9.591, 9.591, 9.591], "face": "(110)", "cells_in_the_ending": 1, "outer_planes_before_relaxing": "Cu₂, Cu₂ at 0.4 Å, Cu at 0.7 Å, Cu₃ at 1.1 Å", "on_the_relaxed_bare_face": "each element's outermost atom lies at a depth of 0.0 Å for Cu and 1.1 Å for Si", "note": "The lattice lengths are the unstrained crystal's, and the bare levels the strained film's.", "bare_work_function_eV": 4.44}, "fit": "2 cells of Cu₁₅Si₄(110) on 3 of Hf₅Al₃N(10-10), with [001] along [1-213], in 135.6 Å² and 260 atoms; the film is strained by +2.5% and +1.6% in the plane and −1.5% along its normal", "values": {"work_of_separation_J_per_m2": 3.48, "shortest_distance_across_A": 2.33, "contact_potential_eV": -0.28}, "standard_errors": {}, "definitions": {"work_of_separation_J_per_m2": "The energy to part the interface into two relaxed slabs, with the film still strained.", "shortest_distance_across_A": "The shortest distance between an atom of the substrate and one of the film.", "contact_potential_eV": "The film's work function less the substrate's, on the bare faces that join."}, "search": ["the learned potential PET-MAD, with D3's dispersion, relaxed 30 placings of 3 pairs of endings, and has a work of separation of 3.89 J/m² for this one", "Hf₅Al₃N ends, before relaxing and in one cell of its face, in Al₂, Hf₂ at 0.5 Å, Hf₂ at 1.2 Å, Hf₂Al₂N₂ at 2.8 Å", "Cu₁₅Si₄ ends, before relaxing and in one cell of its face, in Cu₂, Cu₂ at 0.4 Å, Cu at 0.7 Å, Cu₃ at 1.1 Å"], "other_endings": ["in the same DFT with Cu₁₅Si₄ ending in Cu₃, Cu₂Si at 0.5 Å, Si₂ at 1.0 Å, Cu₂Si at 1.5 Å, which ranks 0.13 J/m² behind: contact potential −0.08 eV and work of separation 3.35 J/m², with a bare work function of 4.64 eV for Cu₁₅Si₄ and Cu–Al nearest across (its joined cell's furthest atom, of Cu, moved 1.98 Å; less sure, for a rearranged joined cell and the start of a reaction or of mixing)", "in the same DFT with Cu₁₅Si₄ ending in Cu, Cu₃ at 0.5 Å, Cu₂Si at 0.9 Å, Si₂ at 1.4 Å (the cut goes through a plane of Cu₂, and leaves it partly filled, with Cu), which ranks 0.19 J/m² behind: contact potential −0.20 eV and work of separation 3.33 J/m², with a bare work function of 4.51 eV for Cu₁₅Si₄ and Cu–Al nearest across (its joined cell's furthest atom, of Cu, moved 2.21 Å; less sure, for a rearranged joined cell and the start of a reaction or of mixing)"], "bonding": "shortest distance across 2.33 Å (Cu–Al, the film's atom first); contacts within 1.17 times their covalent radii and 0.7 Å of both atoms' shortest: Cu–Al 18.4 per nm² at 2.33–2.85 Å, Si–Al 0.7 per nm² at 2.59 Å, Cu–Hf 24.3 per nm² at 2.61–3.14 Å, Si–Hf 5.2 per nm² at 2.81–3.31 Å", "structure": {"cell_A": [[5.629, 8.031, 0.0], [-11.257, 8.031, 0.0], [0.0, 0.0, 40.32]], "symbols": "Al Al Hf Hf Hf Hf Hf Hf Al Al N N Hf Hf Hf Hf Al Al Al Al Hf Hf Hf Hf Hf Hf Al Al N N Hf Hf Hf Hf Al Al Al Al Hf Hf Hf Hf Hf Hf Al Al N N Hf Hf Hf Hf Al Al Al Al Hf Hf Hf Hf Hf Hf Al Al N N Hf Hf Hf Hf Al Al Al Al Hf Hf Hf Hf Hf Hf Al Al N N Hf Hf Hf Hf Al Al Al Al Hf Hf Hf Hf Hf Hf Al Al N N Hf Hf Hf Hf Al Al Cu Cu Cu Si Cu Cu Si Si Cu Cu Si Cu Cu Cu Cu Cu Cu Cu Cu Cu Cu Cu Si Cu Cu Si Si Cu Cu Si Cu Cu Cu Cu Cu Cu Cu Cu Cu Cu Cu Si Cu Cu Si Si Cu Cu Si Cu Cu Cu Cu Cu Cu Cu Cu Cu Cu Cu Si Cu Cu Si Si Cu Cu Si Cu Cu Cu Cu Cu Cu Cu Cu Cu Cu Cu Si Cu Cu Si Si Cu Cu Si Cu Cu Cu Cu Cu Cu Cu Cu Cu Cu Cu Si Cu Cu Si Si Cu Cu Si Cu Cu Cu Cu Cu Cu Cu Cu Cu Cu Cu Si Cu Cu Si Si Cu Cu Si Cu Cu Cu Cu Cu Cu Cu Cu Cu Cu Cu Si Cu Cu Si Si Cu Cu Si Cu Cu Cu Cu Cu Cu Cu Cu", "substrate_atoms": 108, "positions_from_the_learned_potential_A": [[-7.03, 5.57, 7.07], [-4.21, 10.49, 7.07], [-11.26, 8.03, 7.65], [-8.44, 8.03, 7.65], [-4.22, 12.96, 8.46], [-1.41, 11.13, 8.45], [-7.03, 5.83, 9.96], [-4.22, 10.23, 9.96], [-1.41, 8.8, 9.98], [-9.85, 7.26, 9.98], [-5.63, 12.04, 10.0], [-2.81, 12.05, 9.99], [-1.4, 11.14, 11.57], [-4.22, 12.95, 11.57], [-5.63, 8.03, 12.3], [-2.81, 8.03, 12.3], [-4.22, 10.43, 12.79], [-7.04, 5.64, 12.79], [-1.41, 9.65, 14.13], [-4.22, 14.44, 14.13], [-5.63, 12.05, 14.62], [-2.81, 12.05, 14.62], [-4.22, 8.97, 15.38], [-7.04, 7.14, 15.38], [-1.38, 9.85, 16.83], [-4.24, 14.24, 16.98], [-1.43, 12.82, 17.01], [-4.02, 11.32, 17.03], [-5.63, 8.03, 16.99], [-2.8, 8.02, 16.87], [-7.13, 7.2, 18.49], [-4.15, 8.95, 18.49], [-5.56, 12.07, 19.22], [-2.63, 12.38, 19.62], [-4.28, 14.62, 19.82], [-1.4, 9.8, 19.47], [-7.03, 13.6, 7.07], [1.41, 2.46, 7.07], [0.0, 8.03, 7.65], [2.82, 8.03, 7.65], [1.41, 4.93, 8.46], [-7.03, 11.13, 8.45], [-7.03, 13.86, 9.96], [1.41, 2.2, 9.96], [-7.04, 8.8, 9.98], [1.41, 7.26, 9.98], [0.0, 4.01, 10.0], [-8.44, 12.05, 9.99], [-7.03, 11.14, 11.57], [1.41, 4.92, 11.57], [0.0, 0.0, 12.3], [-8.44, 8.03, 12.3], [1.41, 2.39, 12.79], [-7.04, 13.67, 12.79], [-7.04, 9.65, 14.13], [1.41, 6.41, 14.13], [0.0, 4.02, 14.62], [-8.44, 12.05, 14.62], [-9.85, 8.94, 15.34], [4.21, 7.09, 15.35], [-7.01, 9.87, 17.03], [1.39, 6.19, 16.88], [-7.16, 12.75, 17.01], [1.45, 3.27, 16.96], [5.58, 8.0, 16.89], [-8.47, 8.08, 16.95], [4.17, 7.08, 18.43], [-10.01, 8.99, 18.41], [-0.04, 3.9, 19.3], [-8.43, 11.53, 19.46], [1.3, 6.24, 19.67], [-6.38, 9.51, 20.18], [-1.4, 5.57, 7.07], [1.41, 10.49, 7.07], [-5.63, 8.03, 7.65], [-2.81, 8.03, 7.65], [-4.22, 4.93, 8.46], [-1.41, 3.1, 8.45], [-1.4, 5.83, 9.96], [1.41, 10.23, 9.96], [4.22, 8.8, 9.98], [-4.22, 7.26, 9.98], [0.0, 12.04, 10.0], [-2.81, 4.01, 9.99], [-1.4, 3.11, 11.57], [-4.22, 4.92, 11.57], [0.0, 8.03, 12.3], [2.81, 8.03, 12.3], [1.41, 10.43, 12.79], [-1.41, 5.64, 12.79], [-1.41, 1.62, 14.13], [-4.22, 6.41, 14.13], [-0.0, 12.05, 14.62], [-2.81, 4.02, 14.62], [1.41, 8.93, 15.32], [-1.41, 7.11, 15.31], [-1.45, 1.81, 16.94], [-4.22, 6.22, 16.95], [-1.34, 4.79, 16.91], [-4.32, 3.22, 16.91], [0.0, 8.01, 16.85], [2.79, 8.01, 16.88], [-1.38, 7.16, 18.42], [1.41, 8.89, 18.43], [-5.5, 4.09, 19.33], [-2.81, 3.92, 19.09], [-3.89, 6.42, 19.76], [-1.52, 1.48, 19.79], [-2.48, 12.33, 33.25], [-10.43, 7.95, 33.2], [-8.59, 11.2, 33.12], [-1.3, 1.03, 33.08], [-6.31, 10.08, 32.97], [-8.21, 6.78, 32.72], [-4.62, 13.51, 32.56], [-6.08, 5.46, 32.59], [4.53, 6.75, 32.21], [0.67, 2.09, 32.01], [-8.42, 9.04, 32.12], [-1.56, 3.18, 31.89], [-6.06, 7.87, 31.94], [-6.69, 12.36, 31.8], [-2.45, 13.07, 31.0], [-10.12, 7.29, 30.93], [-0.42, 11.53, 30.74], [-1.16, 0.94, 30.7], [-6.76, 10.01, 30.59], [-5.8, 5.91, 30.27], [-4.76, 12.93, 30.11], [-7.79, 7.55, 30.11], [0.0, 3.04, 29.79], [-9.46, 9.37, 29.74], [-6.4, 14.72, 29.46], [-7.03, 12.2, 29.25], [2.8, 8.16, 29.23], [-2.23, 2.66, 28.9], [-2.55, 13.42, 28.64], [-9.83, 7.13, 28.59], [-0.82, 11.59, 28.34], [-0.45, 0.98, 28.38], [-7.29, 9.89, 28.22], [-5.33, 6.09, 27.87], [-5.33, 12.99, 27.72], [-7.5, 7.49, 27.56], [-0.26, 3.35, 27.41], [-9.53, 9.08, 27.25], [3.12, 8.48, 26.91], [-4.68, 3.97, 26.73], [-5.88, 15.22, 26.73], [-7.05, 5.12, 26.48], [-3.61, 14.2, 26.39], [-2.51, 2.87, 26.22], [-7.51, 9.48, 25.91], [-0.45, 1.46, 25.92], [1.68, 2.85, 25.54], [-5.19, 6.42, 25.54], [-5.6, 13.12, 25.34], [-7.45, 7.29, 24.98], [-3.38, 11.92, 24.98], [-9.6, 8.44, 24.95], [3.12, 8.89, 24.63], [-7.19, 11.19, 24.36], [5.17, 7.56, 23.97], [-6.94, 4.98, 24.19], [-3.95, 14.08, 23.86], [-0.02, 1.96, 23.65], [-7.29, 8.79, 22.81], [-5.0, 11.17, 23.25], [-5.81, 6.92, 23.25], [-6.69, 13.34, 23.26], [-8.97, 10.65, 22.76], [-9.74, 8.18, 22.64], [-2.75, 12.07, 22.53], [-8.16, 6.43, 21.8], [3.7, 9.17, 22.37], [-6.92, 11.48, 21.81], [5.31, 7.76, 21.15], [-6.22, 4.87, 21.88], [-4.74, 13.08, 21.65], [0.58, 2.02, 21.13], [-8.6, 8.65, 20.66], [-3.93, 10.57, 20.96], [-5.97, 7.11, 20.86], [-7.04, 13.72, 20.79], [0.33, 4.3, 33.25], [-1.98, 7.95, 33.2], [-0.15, 11.2, 33.12], [-4.12, 9.06, 33.08], [2.13, 10.08, 32.97], [0.23, 6.78, 32.72], [-1.8, 5.47, 32.56], [2.36, 5.46, 32.59], [-3.91, 6.75, 32.21], [-2.14, 10.12, 32.01], [0.02, 9.04, 32.12], [-4.37, 11.21, 31.89], [2.38, 7.87, 31.94], [-3.88, 4.32, 31.8], [0.36, 5.04, 31.0], [-1.68, 7.29, 30.93], [2.4, 3.5, 30.74], [-3.97, 8.97, 30.7], [1.69, 10.01, 30.59], [2.65, 5.91, 30.27], [-1.95, 4.9, 30.11], [0.66, 7.55, 30.11], [-2.81, 11.07, 29.79], [-1.02, 9.37, 29.74], [-3.59, 6.69, 29.46], [-4.21, 4.16, 29.25], [-5.64, 8.16, 29.23], [-5.04, 10.69, 28.9], [0.27, 5.39, 28.64], [-1.39, 7.13, 28.59], [2.0, 3.56, 28.34], [-3.27, 9.01, 28.38], [1.15, 9.89, 28.22], [3.11, 6.09, 27.87], [-2.51, 4.96, 27.72], [0.95, 7.49, 27.56], [-3.08, 11.38, 27.41], [-1.08, 9.08, 27.25], [-5.32, 8.48, 26.91], [-7.5, 12.01, 26.73], [-3.07, 7.18, 26.73], [1.39, 5.12, 26.48], [-0.8, 6.17, 26.39], [-5.32, 10.91, 26.22], [1.03, 9.58, 25.78], [-3.27, 9.48, 25.85], [-1.21, 10.93, 25.75], [3.5, 6.25, 25.41], [-2.79, 5.15, 25.42], [1.19, 7.21, 25.06], [-0.51, 4.06, 24.99], [-0.95, 8.62, 24.8], [-5.47, 9.01, 24.55], [0.22, 10.92, 23.84], [-3.24, 7.5, 24.34], [1.9, 4.86, 24.13], [-1.8, 5.36, 23.28], [-2.79, 9.79, 23.42], [1.14, 8.84, 22.99], [-2.83, 3.12, 23.72], [2.85, 6.96, 23.13], [-4.4, 5.05, 23.78], [-0.95, 10.45, 21.73], [-1.44, 7.78, 22.69], [0.2, 4.07, 22.57], [0.48, 6.45, 22.65], [-4.81, 8.79, 22.21], [1.6, 10.11, 20.97], [-3.65, 6.63, 22.14], [2.15, 4.94, 21.66], [-1.42, 5.86, 20.89], [-2.67, 8.36, 20.81], [-0.01, 8.17, 20.79], [-1.65, 3.33, 21.49], [2.59, 7.76, 20.86], [-3.86, 4.3, 21.58]], "relaxed_positions_A": [[-7.03, 5.57, 7.07], [-4.21, 10.49, 7.07], [-11.26, 8.03, 7.65], [-8.44, 8.03, 7.65], [-4.22, 12.96, 8.46], [-1.41, 11.13, 8.45], [-7.03, 5.83, 9.96], [-4.22, 10.23, 9.96], [-1.41, 8.8, 9.98], [-9.85, 7.26, 9.98], [-5.63, 12.04, 10.0], [-2.81, 12.05, 9.99], [-1.4, 11.14, 11.57], [-4.22, 12.95, 11.57], [-5.63, 8.03, 12.3], [-2.81, 8.03, 12.3], [-4.22, 10.43, 12.79], [-7.04, 5.64, 12.79], [-1.41, 9.65, 14.13], [-4.22, 14.44, 14.13], [-5.63, 12.05, 14.62], [-2.81, 12.05, 14.62], [-4.24, 8.95, 15.38], [-7.04, 7.14, 15.39], [-1.39, 9.85, 16.83], [-4.24, 14.24, 16.98], [-1.45, 12.81, 17.01], [-4.04, 11.33, 17.03], [-5.63, 8.03, 17.01], [-2.81, 8.02, 16.9], [-7.14, 7.21, 18.51], [-4.16, 8.94, 18.49], [-5.58, 12.1, 19.25], [-2.65, 12.38, 19.64], [-4.3, 14.62, 19.82], [-1.43, 9.8, 19.5], [-7.03, 13.6, 7.07], [1.41, 2.46, 7.07], [0.0, 8.03, 7.65], [2.82, 8.03, 7.65], [1.41, 4.93, 8.46], [-7.03, 11.13, 8.45], [-7.03, 13.86, 9.96], [1.41, 2.2, 9.96], [-7.04, 8.8, 9.98], [1.41, 7.26, 9.98], [0.0, 4.01, 10.0], [-8.44, 12.05, 9.99], [-7.03, 11.14, 11.57], [1.41, 4.92, 11.57], [0.0, 0.0, 12.3], [-8.44, 8.03, 12.3], [1.41, 2.39, 12.79], [-7.04, 13.67, 12.79], [-7.04, 9.65, 14.13], [1.41, 6.41, 14.13], [0.0, 4.02, 14.62], [-8.44, 12.05, 14.62], [-9.86, 8.94, 15.34], [4.21, 7.1, 15.35], [-7.03, 9.87, 17.02], [1.38, 6.2, 16.89], [-7.16, 12.74, 17.01], [1.46, 3.28, 16.96], [5.58, 8.0, 16.88], [-8.47, 8.09, 16.97], [4.2, 7.07, 18.45], [-10.04, 9.0, 18.41], [-0.03, 3.92, 19.31], [-8.44, 11.55, 19.49], [1.26, 6.24, 19.71], [-6.34, 9.55, 20.23], [-1.4, 5.57, 7.07], [1.41, 10.49, 7.07], [-5.63, 8.03, 7.65], [-2.81, 8.03, 7.65], [-4.22, 4.93, 8.46], [-1.41, 3.1, 8.45], [-1.4, 5.83, 9.96], [1.41, 10.23, 9.96], [4.22, 8.8, 9.98], [-4.22, 7.26, 9.98], [0.0, 12.04, 10.0], [-2.81, 4.01, 9.99], [-1.4, 3.11, 11.57], [-4.22, 4.92, 11.57], [0.0, 8.03, 12.3], [2.81, 8.03, 12.3], [1.41, 10.43, 12.79], [-1.41, 5.64, 12.79], [-1.41, 1.62, 14.13], [-4.22, 6.41, 14.13], [0.0, 12.05, 14.62], [-2.81, 4.02, 14.62], [1.41, 8.93, 15.33], [-1.41, 7.11, 15.33], [-1.47, 1.81, 16.94], [-4.22, 6.21, 16.96], [-1.34, 4.78, 16.91], [-4.31, 3.22, 16.9], [-0.01, 8.02, 16.88], [2.79, 8.0, 16.91], [-1.37, 7.15, 18.44], [1.41, 8.89, 18.45], [-5.52, 4.06, 19.32], [-2.81, 3.93, 19.1], [-3.9, 6.39, 19.8], [-1.51, 1.49, 19.8], [-2.46, 12.33, 33.3], [-10.41, 7.95, 33.25], [-8.57, 11.2, 33.17], [-1.29, 1.03, 33.13], [-6.29, 10.08, 33.03], [-8.19, 6.78, 32.77], [-4.6, 13.51, 32.61], [-6.07, 5.46, 32.64], [4.55, 6.75, 32.26], [0.69, 2.09, 32.06], [-8.4, 9.04, 32.17], [-1.54, 3.18, 31.94], [-6.05, 7.87, 31.99], [-6.67, 12.36, 31.85], [-2.43, 13.07, 31.06], [-10.11, 7.29, 30.98], [-0.4, 11.53, 30.8], [-1.14, 0.94, 30.75], [-6.74, 10.01, 30.64], [-5.78, 5.91, 30.33], [-4.75, 12.93, 30.16], [-7.77, 7.55, 30.16], [0.02, 3.04, 29.84], [-9.45, 9.37, 29.8], [-6.39, 14.72, 29.51], [-7.01, 12.2, 29.3], [2.82, 8.16, 29.28], [-2.21, 2.66, 28.95], [-2.53, 13.42, 28.69], [-9.81, 7.14, 28.64], [-0.8, 11.59, 28.39], [-0.44, 0.98, 28.43], [-7.27, 9.89, 28.27], [-5.31, 6.09, 27.93], [-5.31, 12.99, 27.77], [-7.48, 7.49, 27.62], [-0.25, 3.35, 27.46], [-9.51, 9.08, 27.3], [3.14, 8.48, 26.96], [-4.66, 3.98, 26.79], [-5.87, 15.22, 26.78], [-7.04, 5.12, 26.53], [-3.6, 14.2, 26.45], [-2.49, 2.88, 26.27], [-7.5, 9.47, 25.96], [-0.43, 1.46, 25.96], [1.7, 2.86, 25.58], [-5.15, 6.4, 25.59], [-5.57, 13.12, 25.4], [-7.43, 7.26, 25.03], [-3.35, 11.95, 25.02], [-9.57, 8.46, 24.96], [3.13, 8.88, 24.67], [-7.19, 11.18, 24.41], [5.17, 7.57, 23.98], [-6.86, 4.95, 24.21], [-3.94, 14.11, 23.89], [-0.04, 1.96, 23.68], [-7.27, 8.81, 22.81], [-5.0, 11.2, 23.28], [-5.79, 6.92, 23.3], [-6.63, 13.32, 23.32], [-8.99, 10.63, 22.82], [-9.73, 8.2, 22.64], [-2.75, 12.11, 22.57], [-8.15, 6.46, 21.8], [3.67, 9.18, 22.39], [-6.93, 11.47, 21.86], [5.31, 7.78, 21.19], [-6.2, 4.91, 21.87], [-4.73, 13.1, 21.67], [0.59, 2.04, 21.14], [-8.58, 8.68, 20.65], [-3.94, 10.56, 21.0], [-5.95, 7.18, 20.89], [-7.04, 13.73, 20.87], [0.35, 4.3, 33.3], [-1.97, 7.95, 33.25], [-0.13, 11.2, 33.17], [-4.1, 9.07, 33.13], [2.15, 10.08, 33.03], [0.25, 6.78, 32.77], [-1.78, 5.48, 32.61], [2.38, 5.46, 32.64], [-3.89, 6.75, 32.26], [-2.13, 10.12, 32.06], [0.04, 9.04, 32.17], [-4.35, 11.21, 31.94], [2.4, 7.87, 31.99], [-3.86, 4.33, 31.85], [0.38, 5.04, 31.06], [-1.66, 7.29, 30.98], [2.41, 3.5, 30.8], [-3.95, 8.98, 30.75], [1.7, 10.01, 30.64], [2.66, 5.91, 30.33], [-1.93, 4.9, 30.16], [0.67, 7.55, 30.16], [-2.79, 11.07, 29.84], [-1.0, 9.37, 29.8], [-3.57, 6.69, 29.51], [-4.19, 4.17, 29.3], [-5.62, 8.16, 29.28], [-5.02, 10.69, 28.95], [0.28, 5.39, 28.69], [-1.37, 7.14, 28.64], [2.01, 3.56, 28.39], [-3.25, 9.01, 28.43], [1.17, 9.89, 28.27], [3.13, 6.09, 27.93], [-2.5, 4.96, 27.77], [0.96, 7.49, 27.62], [-3.06, 11.38, 27.46], [-1.07, 9.08, 27.3], [-5.3, 8.48, 26.96], [-7.48, 12.01, 26.79], [-3.05, 7.19, 26.78], [1.41, 5.12, 26.53], [-0.78, 6.17, 26.45], [-5.31, 10.91, 26.27], [1.04, 9.59, 25.82], [-3.27, 9.49, 25.91], [-1.17, 10.93, 25.75], [3.52, 6.24, 25.44], [-2.75, 5.17, 25.47], [1.21, 7.21, 25.1], [-0.52, 4.05, 25.03], [-0.92, 8.62, 24.81], [-5.46, 9.02, 24.61], [0.26, 10.89, 23.77], [-3.23, 7.52, 24.39], [1.88, 4.87, 24.18], [-1.79, 5.37, 23.32], [-2.8, 9.85, 23.5], [1.17, 8.79, 23.0], [-2.8, 3.12, 23.75], [2.87, 6.93, 23.15], [-4.35, 5.03, 23.83], [-1.07, 10.48, 21.75], [-1.45, 7.82, 22.7], [0.21, 4.07, 22.6], [0.47, 6.44, 22.67], [-4.76, 8.8, 22.31], [1.61, 10.11, 20.99], [-3.65, 6.63, 22.18], [2.16, 4.92, 21.7], [-1.44, 5.87, 20.93], [-2.68, 8.33, 20.82], [-0.01, 8.21, 20.82], [-1.65, 3.34, 21.52], [2.61, 7.76, 20.86], [-3.86, 4.3, 21.59]], "largest_force_eV_per_A": 0.028}, "notes_on_the_results": {"warnings": ["The joined cell has rearranged, moving an atom of Cu in Cu₁₅Si₄ by 1.8 Å, and another search could end elsewhere."]}, "run_times": ["structure search with the learned potential PET-MAD and D3 (260 atoms): 858 s on 16 vCPUs (AMD EPYC).", "r²SCAN+rVV10 relaxation of a slab in our DFT code, 7 runs (108 to 260 atoms): 264 to 3,019 s each on 16 vCPUs (AMD EPYC, Intel Xeon).", "r²SCAN+rVV10 single point of a slab in our DFT code, 3 runs (260 atoms): 460 to 537 s each on 60 vCPUs (AMD EPYC, Intel Xeon).", "r²SCAN+rVV10 single point of a slab in our DFT code, 4 runs (108 to 152 atoms): 238 to 413 s each on 16 vCPUs (Intel Xeon)."]}